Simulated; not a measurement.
{"formula": "CrZrSnO6", "space_group": "P4_2nm", "property": "effective masses", "method": {"name": "r²SCAN+U without spin–orbit coupling or phonons, as the bare bands' conductivity masses, averaged over each edge's carriers at 300 K", "program": "The DFT code and BoltzTraP2 26.3.1"}, "notes": ["A carrier's mass is the harmonic mean over directions.", "The distance to the next band is the least at one k-point, among the states within 0.1 eV of the edge.", "The moments are held in their order, which a real crystal may have lost at 300 K. Another order, even of nearly the same energy, can halve or double a heavy mass.", "These masses can depend strongly on the U, and with the same U two codes differed by a quarter in one of our tests. Real carriers in such a crystal may hop as small polarons, which are left out.", "The remaining notes are on the crystal's structure and ground state.", "r²SCAN+U can choose the wrong magnetic order, or give one to a crystal that really has none."], "caution": "Some of these results are doubtful; see the notes after them.", "values": {"electron_mass_mₑ": 9.6, "electron_masses_by_direction_mₑ": {"in the ab plane": 6.9, "along c": 42}, "electron_density_of_states_mass_mₑ": 12, "effective_density_of_conduction_states_at_300_K_per_cm3": 1e+21, "distance_to_the_next_conduction_band_of_its_spin_eV": 0.0, "hole_mass_mₑ": 5.9, "hole_masses_by_direction_mₑ": {"in the ab plane": 5.8, "along c": 6.2}, "hole_density_of_states_mass_mₑ": 3.9, "effective_density_of_valence_states_at_300_K_per_cm3": 1.9e+20, "distance_to_the_next_valence_band_of_its_spin_eV": 0.0}, "structure": {"cell": {"a": 4.687, "c": 9.4}, "sites": [["Cr", "2a", 0, 0, 0], ["Zr", "2a", 0, 0, 0.3301], ["Sn", "2a", 0, 0, 0.6668], ["O", "4c", 0.1878, 0.1878, 0.8427], ["O", "4c", 0.1925, 0.1925, 0.1573], ["O", "4c", 0.2126, 0.2126, 0.5017]], "relaxed_in": "r²SCAN+U (U = 1 eV on Cr)", "starting_structure": "a calculated one from the Alexandria database"}, "ground_state": {"method": "r²SCAN+U", "program": "dft", "energy_above_hull_meV_per_atom": 109, "magnetic_order": "antiferromagnetic"}, "notes_on_the_results": {"notes": ["The gap of these bands, 0.92 eV, is well under HSE06's, 2.21, but HSE06 can overstate the gaps of such compounds, so either may be the nearer.", "The magnetic cell is twice as large as the crystal's primitive cell. That folds the bands, so the next band can be the same one, brought from another wavevector.", "The remaining notes are on the crystal's structure and ground state.", "In our tests on oxides of tetravalent or pentavalent Cr, so narrow a gap in r²SCAN with a U was typically a quarter of HSE06's. So it may be several times too narrow, though the only one that we could set against measurement was too wide."], "on_the_method": {"known_error": "We have no test on magnets or on bands as narrow as its electrons' and holes', whose masses depend strongly on the functional and the U, and whose real carriers often hop as small polarons."}}, "run_times": {"this_property": ["r²SCAN+U single point with band energies, 7 runs (36 atoms, 100 k-points, spin-polarised): from 43 s (bands at 1 k-point) to 6.0 min (bands at 320 k-points) on 16 vCPUs, summing to 20 min.", "BoltzTraP2, band interpolation and Boltzmann transport (36 atoms, 14 bands, 231 irreducible k-points): 10 s on 4 vCPUs (AMD EPYC).", "Together these used 5.3 vCPU-hours."]}}